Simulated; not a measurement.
{"formula": "BaRhZn2Ge", "space_group": "P4/mmm", "property": "electric field gradients and quadrupole couplings", "method": {"name": "r²SCAN", "program": "dft", "known_error": "In our tests on 74 crystals, 83 quadrupole couplings of various elements lay typically 10% from the measured ones, and within 25% four times in five, though small ones can be far off."}, "notes": ["The gradients are for atoms at rest. Vzz is the tensor's principal value of largest size. A coupling is the size of eQVzz/h, for the isotope's tabulated quadrupole moment Q (Stone, IAEA, INDC(NDS)-0833, 2021)."], "caution": "Some of these results are doubtful; see the notes after them.", "structure": {"cell": {"a": 4.879, "c": 4.736}, "sites": [["Ba", "1a", 0, 0, 0], ["Rh", "1d", 0.5, 0.5, 0.5], ["Zn", "2e", 0, 0.5, 0.5], ["Ge", "1c", 0.5, 0.5, 0]], "relaxed_in": "r²SCAN", "starting_structure": "a calculated one from the Alexandria database"}, "values": {"sites": {"Ba": {"Vzz_1e21_V_per_m2": -0.32, "asymmetry": 0.0, "isotope": "137Ba", "quadrupole_coupling_size_MHz": 1.85, "highest_NQR_line_MHz": 0.924}, "Rh": {"Vzz_1e21_V_per_m2": 1.64, "asymmetry": 0.0}, "Zn": {"Vzz_1e21_V_per_m2": -12.9, "asymmetry": 0.24, "Vzz_axis": "at right angles to c (towards a neighbouring Rh)", "isotope": "67Zn", "quadrupole_coupling_size_MHz": 38.1, "highest_NQR_line_MHz": 11.3}, "Ge": {"Vzz_1e21_V_per_m2": -20.9, "asymmetry": 0.0, "isotope": "73Ge", "quadrupole_coupling_size_MHz": 99.2, "highest_NQR_line_MHz": 16.5}}}, "ground_state": {"method": "r²SCAN", "program": "dft", "energy_above_hull_meV_per_atom": 130, "magnetic_order": "none"}, "notes_on_the_results": {"notes": ["At Ba, Rh and Ge, a coarser mesh of k-points may change the gradient by up to a quarter, or by 0.04 × 10²¹ V/m² where it is small."]}, "run_times": {"this_property": ["r²SCAN single point with electric field gradients, 2 runs (5 atoms): 27 s (1,620 k-points) and 43 s (3,528 k-points) on 4 vCPUs (Intel Xeon)."]}}